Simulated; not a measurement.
{"formula": "RuAs2", "space_group": "Pnnm", "property": "core-level binding energy in X-ray photoemission", "of": {"line": "As 3d5/2"}, "method": {"name": "HSE06 without the valence electrons' spin–orbit coupling, with a core electron taken out of one atom in a supercell of 48 atoms, and the valence electrons relaxed (ΔSCF)", "program": "dft", "known_error": "In our tests without moments, this calculation in HSE06 put 15 measured lines of elements past Ti too low by 0.4 to 2.8 eV, so only differences between one element's crystals should be set against measurements."}, "notes": ["The hole leaves the supercell charged. The DFT code adds 0.11 eV for its periodic images, with the electrons' permittivity of 16.5 to 23.1 that it gives in r²SCAN.", "Counted from the valence band's top, an energy tells as much of that top as of the atom's charge, and a spectrum that is counted from the Fermi level would lie higher.", "The energies are the calculation's own, with no measured line to set their scale. In the supercell, the DFT code's search for a lower state of the electrons was off. Satellites, vibrations and surfaces are left out."], "structure": {"cell": {"a": 5.435, "b": 6.202, "c": 3.001}, "sites": [["Ru", "2a", 0, 0, 0], ["As", "4g", 0.1708, 0.3667, 0]], "relaxed_in": "r²SCAN", "starting_structure": "a measured one from the Crystallography Open Database"}, "values": {"binding_energy_from_the_valence_band_top_eV": 40.21, "counted_from": "the valence band's top"}, "ground_state": {"method": "r²SCAN", "program": "dft", "energy_above_hull_meV_per_atom": 0, "magnetic_order": "none"}, "notes_on_the_results": {"notes": ["The same calculation in plain r²SCAN gives 41.21 eV. Part of that difference is the core's own, and alike in all of the element's crystals.", "The energies include +0.11 eV, by which a finer search of the k-points moves their zero in the ground state's own functional.", "The remaining notes are on the crystal's structure and ground state.", "At its size, the gap in r²SCAN is typically 20 to 40% too narrow, by our tests, and can be under half the real one."]}, "run_times": {"this_property": ["HSE06 single point (6 atoms, 64 k-points): 42 s on 16 vCPUs (Intel Xeon).", "r²SCAN DFPT permittivity and Born charges with their ground state (6 atoms, 320 k-points, 1,280-point k-mesh for the field's response in a reduced basis): 2.1 min on 16 vCPUs (AMD EPYC).", "pydefect, image-charge correction: 2 s on 4 vCPUs (AMD EPYC).", "HSE06 ΔSCF core-level binding energy from a ground state and a spin-polarised core-hole run (48 atoms, 2×2×2 k-mesh): 33 min on 32 vCPUs (AMD EPYC).", "r²SCAN single point (6 atoms, 64 k-points): 3 s on 4 vCPUs (Intel Xeon).", "r²SCAN ΔSCF core-level binding energy from a ground state and a spin-polarised core-hole run (48 atoms, 2×2×2 k-mesh): 82 s on 16 vCPUs (AMD EPYC).", "Together these used 19 vCPU-hours."]}}